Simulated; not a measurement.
{"formula": "Dy2Ni3Si5", "space_group": "Ibam", "property": "plasma frequency and Fermi velocity", "method": {"name": "r²SCAN", "program": "Our DFT code and BoltzTraP2 26.3.1", "known_error": "In our tests on 28 metals, its plasma frequencies missed the measured ones by 13% in the median and were mostly too high, most of all in the magnets Fe and FeSn, at 1.7 and 2.6 times the measured."}, "notes": ["BoltzTraP2 interpolated the bands from 2178 irreducible k-points. The sums over the Fermi surface are at 300 K, without spin–orbit coupling. The plasma frequency is Drude's, unscreened. All electrons are taken to have one mean free path λ, which isn't calculated. Correlations that make electrons heavier are left out.", "The remaining notes are on the crystal's structure and ground state.", "Dy is calculated as trivalent, with its 4f electrons held in the core, so their moment and levels are left out. Its PAW file is pslibrary's, regenerated with an added f projector that was set by agreement with VASP."], "values": {"plasma_frequency_eV": 3.32, "rms_fermi_velocity_1e5_m_per_s": 5.18, "resistivity_times_mean_free_path_1e-16_ohm_m2": 24.9, "lowest_plasma_frequency_eV": 2.63, "highest_plasma_frequency_eV": 3.69, "resistivity_times_mean_free_path_along_best_axis_1e-16_ohm_m2": 20.1, "resistivity_times_mean_free_path_along_worst_axis_1e-16_ohm_m2": 37.0}, "structure": {"cell": {"a": 9.528, "b": 11.047, "c": 5.62}, "sites": [["Dy", "8j", 0.2366, 0.3691, 0], ["Ni", "4a", 0, 0, 0.25], ["Ni", "8j", 0.1132, 0.6337, 0], ["Si", "4b", 0.5, 0, 0.25], ["Si", "8g", 0, 0.2353, 0.25], ["Si", "8j", 0.1509, 0.1077, 0]], "relaxed_in": "r²SCAN", "starting_structure": "a calculated one from the Materials Project"}, "ground_state": {"method": "r²SCAN", "program": "our DFT code", "energy_above_hull_meV_per_atom": 0, "magnetic_order_without_4f_moments": "none"}, "notes_on_the_results": {"notes": ["The plasma frequency is 3.69 eV along c, 3.53 along b and 2.63 along a, with a root mean square of 3.32. On their own k-mesh, these sums have 0.23 states per eV and atom at the Fermi level.", "The resistivity times λ is 20.1 × 10⁻¹⁶ Ω m² along c, 22.8 along b and 37.0 along a, with a harmonic mean of 24.9."]}, "run_times": {"this_property": ["Our DFT code, r²SCAN single point with band energies, 11 runs (20 atoms, 144 k-points): from 16 s (bands at 54 k-points) to 81 s (bands at 726 k-points) on 16 vCPUs (AMD EPYC), summing to 8.7 min.", "BoltzTraP2, band interpolation and Boltzmann transport, 5 runs (20 atoms, 5 bands): from 4 s (54 irreducible k-points) to 28 s (2,178 irreducible k-points) on 4 vCPUs (AMD EPYC), summing to 48 s.", "Together these used 2.4 vCPU-hours."]}}